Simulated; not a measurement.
{"formula": "TaRuRhGe", "space_group": "I-4m2", "property": "electric field gradients and quadrupole couplings", "method": {"name": "r²SCAN", "program": "dft", "known_error": "In our tests on 74 crystals, 83 quadrupole couplings of various elements lay typically 10% from the measured ones, and within 25% four times in five, though small ones can be far off."}, "notes": ["The gradients are for atoms at rest. Vzz is the tensor's principal value of largest size. A coupling is the size of eQVzz/h, for the isotope's tabulated quadrupole moment Q (Stone, IAEA, INDC(NDS)-0833, 2021).", "Spin–orbit coupling is left out, which can move the gradients at and beside Ta. In our tests it moved some heavy elements' by next to nothing, and Bi's in Bi₂Se₃ by over half."], "caution": "Some of these results are doubtful; see the notes after them.", "values": {"sites": {"Ta": {"Vzz_1e21_V_per_m2": -13.7, "asymmetry": 0.0, "isotope": "181Ta", "quadrupole_coupling_size_MHz": 1051, "highest_NQR_line_MHz": 225}, "Ru": {"Vzz_1e21_V_per_m2": -1.81, "asymmetry": 0.0, "isotope": "101Ru", "quadrupole_coupling_size_MHz": 20.1, "highest_NQR_line_MHz": 6.04}, "Rh": {"Vzz_1e21_V_per_m2": -1.11, "asymmetry": 0.0}, "Ge": {"Vzz_1e21_V_per_m2": 3.43, "asymmetry": 0.0, "Vzz_axis": "along c", "isotope": "73Ge", "quadrupole_coupling_size_MHz": 16.3, "highest_NQR_line_MHz": 2.71}}}, "structure": {"cell": {"a": 4.01, "c": 7.31}, "sites": [["Ta", "2a", 0, 0, 0], ["Ru", "2c", 0, 0.5, 0.25], ["Rh", "2d", 0, 0.5, 0.75], ["Ge", "2b", 0, 0, 0.5]], "relaxed_in": "r²SCAN", "starting_structure": "a calculated one from the Alexandria database"}, "ground_state": {"method": "r²SCAN", "program": "dft", "energy_above_hull_meV_per_atom": 50, "magnetic_order": "none"}, "notes_on_the_results": {"notes": ["By Löwdin's projections, Ge's p orbital along the axis of Vzz holds 0.98 electrons, and the two across it 1.02 each on average. These counts move charge from anions to cations, so they compare only between sites with like neighbours, and to about 0.03 electron. In our tests an imbalance of under 0.2 electron followed the gradient poorly.", "At Ta, Ru and Rh, a coarser mesh of k-points may change the gradient by up to a quarter, or by 0.04 × 10²¹ V/m² where it is small."]}, "run_times": {"this_property": ["r²SCAN single point with electric field gradients (4 atoms, 18,000 k-points): 30 s on 16 vCPUs (AMD EPYC).", "r²SCAN single point with electric field gradients (4 atoms, 6,400 k-points): 30 s on 4 vCPUs (AMD EPYC).", "r²SCAN single point (4 atoms, 3,456 k-points): 41 s on 4 vCPUs (Intel Xeon).", "Together these used 13 vCPU-minutes."]}}